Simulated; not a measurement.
{"material": "amorphous Si₆₄C₂₆N₁₀ at 2.417 g/cm³", "nominal_atomic_percent": {"C": 26.0, "N": 10.0, "Si": 64.0}, "how_its_cells_were_made": "Learned potentials (NEPs) cooled 6 melts of about 100 atoms (starting temperature 3000 to 3500 K) at 7.7 to 29 K/ps, at the stated density. Of several coolings of each, the amorphous one of lowest energy was annealed by the learned potential PET-MAD. The amorphous ones were 4 from the NEP fitted to PBEsol. VASP, in r²SCAN+rVV10 without spin, then relaxed each glass's atoms at 0 K. Springs hindered gas molecules from forming while it was hot. The density is an input. So fast a quench leaves far more dangling bonds than a real film has, and the composition may really crystallise or unmix.", "cell": "Number 4 of 4. One cell's values scatter about the glass's.", "atoms_in_the_cell": {"C": 26, "N": 10, "Si": 64}, "structure": {"method": "A learned potential's quench, last relaxed in r²SCAN+rVV10 by our DFT code.", "cubic_cell_side_angstrom": 11.562, "positions_angstrom": {"C": [[1.54, 8.08, 3.9], [10.52, 9.86, 3.98], [5.99, 10.43, 4.16], [11.48, 2.2, 6.83], [3.78, 9.62, 6.8], [5.94, 2.02, 5.14], [8.94, 6.13, 6.73], [8.48, 0.37, 4.64], [6.76, 10.92, 6.95], [1.26, 3.84, 9.06], [10.41, 1.65, 9.36], [1.87, 0.8, 8.83], [5.89, 8.37, 8.61], [0.99, 10.81, 5.84], [8.81, 8.91, 8.49], [5.81, 10.45, 0.38], [7.83, 0.27, 9.55], [10.51, 4.64, 1.65], [7.62, 7.82, 11.45], [4.71, 11.34, 9.4], [9.33, 6.84, 3.46], [4.2, 2.8, 7.84], [9.9, 11.11, 7.13], [8.16, 9.69, 2.3], [8.51, 8.98, 5.43], [10.59, 4.45, 4.72]], "N": [[5.77, 1.47, 11.51], [7.25, 0.88, 2.19], [8.34, 1.88, 7.14], [3.76, 0.64, 5.44], [4.55, 0.77, 2.63], [8.29, 6.26, 9.5], [7.46, 4.75, 4.98], [3.06, 3.28, 5.16], [11.2, 8.47, 6.61], [3.39, 2.51, 10.55]], "Si": [[4.2, 10.06, 10.89], [6.77, 9.53, 5.69], [4.18, 3.73, 1.95], [10.29, 6.44, 1.94], [9.57, 8.13, 0.18], [5.76, 0.52, 1.38], [0.6, 2.08, 8.63], [2.17, 3.75, 10.7], [1.89, 9.87, 11.49], [9.55, 0.15, 10.38], [4.3, 8.06, 9.62], [4.86, 2.92, 11.46], [5.06, 0.51, 4.27], [7.57, 7.91, 9.49], [7.63, 2.08, 8.75], [10.19, 9.41, 9.76], [4.21, 2.26, 6.0], [9.45, 10.59, 5.37], [7.12, 5.43, 6.6], [0.37, 1.14, 5.33], [9.48, 10.34, 1.03], [9.13, 5.56, 4.82], [0.16, 5.27, 8.27], [3.57, 1.38, 9.13], [4.25, 8.11, 5.61], [9.91, 1.35, 3.79], [9.97, 1.37, 7.49], [1.66, 11.18, 1.85], [5.94, 3.63, 8.26], [2.85, 10.74, 5.61], [2.25, 4.64, 5.89], [3.03, 1.62, 2.29], [10.98, 11.11, 2.61], [9.3, 8.01, 6.82], [8.25, 10.66, 8.08], [2.67, 5.32, 0.84], [2.96, 4.3, 8.19], [5.97, 7.52, 6.89], [1.47, 10.64, 9.25], [2.29, 6.94, 5.29], [7.71, 5.86, 11.15], [1.03, 7.35, 7.25], [2.65, 8.87, 8.15], [1.83, 2.55, 4.06], [7.33, 1.01, 6.0], [11.53, 4.01, 6.23], [5.03, 8.98, 3.33], [0.34, 9.2, 4.9], [6.76, 3.41, 4.09], [0.0, 4.33, 3.17], [9.09, 8.63, 3.66], [9.41, 5.38, 8.49], [7.52, 11.12, 3.29], [8.15, 2.41, 2.38], [5.8, 4.7, 10.34], [9.33, 3.22, 9.83], [9.12, 4.02, 0.66], [3.8, 5.82, 10.15], [6.21, 0.11, 10.47], [2.75, 9.62, 3.4], [5.27, 10.24, 7.92], [1.03, 6.7, 2.59], [6.74, 9.0, 1.2], [11.52, 10.21, 7.35]]}}, "density": {"method": "It's an input.", "g_per_cm3": 2.42}, "pressure": {"method": "The static pressure at that density, in r²SCAN+rVV10 by our DFT code.", "known_error": "It was within 1.5 GPa of VASP's in 19 films. It depends on the quench, and isn't a prediction of a deposited film's stress.", "gpa": -6.1}, "thermal_conductivity": {"method": "Calculated by the harmonic theory of Allen and Feldman, in r²SCAN+rVV10 without spin, by our plane-wave PAW DFT code. That relaxed the cell's atoms again at its volume, to 0.003 eV/Å, and found its force constants by perturbation theory, at 500 eV and the k-point (¼, ¼, ¼). They were interpolated to 4×4×4 wavevectors. The long-ranged forces of the Born charges are left out in this cell, where the filled and empty levels at that k-point, which may be a defect's, lie within 0.5 eV, and the levels there are smeared by 0.05 eV. A mode's diffusivity sums its couplings to the others by the heat flux, and we gave that sum's delta function a Gaussian's standard deviation of 1.4 meV, which is four spacings of the lower half of the modes. The modes have Bose–Einstein statistics, and the structure is frozen at every temperature. Anharmonicity, the long free paths of sound waves, any electrons' heat and a film's interfaces are left out.", "known_error": "It failed its check, and can read far too low. For 17 films of silicon nitride, silicon and carbon at room temperature, it gave a median 0.7 of the measured value, and 0.4 to 1.0 for eight in ten. It told them apart no better than one constant does. Hydrogenated silicon came out at a third of the measured value, and a bulk diamond-like carbon at under a tenth. Three carbon films read 0.8 to 1.5 at room temperature, and 0.4 to 0.9 at 100 K.", "cautions": ["Some of these results are doubtful; see the notes after them."], "at_300_k_w_per_m_k": 0.785, "along_x_y_and_z_at_300_k_w_per_m_k": [0.809, 0.784, 0.763], "by_temperature_w_per_m_k": {"100 K": 0.384, "150 K": 0.558, "200 K": 0.669, "250 K": 0.739, "300 K": 0.785, "400 K": 0.839, "500 K": 0.868, "600 K": 0.885}, "notes_on_the_results": {"cautions": ["In this cell, halving or doubling the Gaussian changes the value at 100 K by 16%."]}}, "notes_on_the_results": {"remarks": ["2 of the 6 melts ended with crystallites or stacked layers, and are left out."]}, "run_times": ["r²SCAN+rVV10 relaxation, perturbation theory and Allen–Feldman sums in our DFT code (100 atoms): 565 s on 16 vCPUs (AMD EPYC)."]}